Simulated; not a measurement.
{"material": "TiP on Si(110)", "family": "metallic compounds on silicon and germanium", "design": {"semiconductor": "Si", "face": "(110)", "contact": "TiP"}, "name": "TiP on Si(110)", "semiconductor": "Si", "semiconductor_face": "(110)", "contact": "TiP", "contact_structure": "relaxed from COD 9008969", "contact_space_group": "P6_3/mmc", "spin": "none, so any magnetic order is left out", "terminating_element": null, "segregated_element": null, "method": "Periodic cells of alternating semiconductor and contact, each with two interfaces and its own orientation of the contact, which takes the strain. The learned potential PET-MAD chose each cell's endings and arrangement. Our DFT code then relaxed all but the semiconductor's middle in r²SCAN (PAW, 480 eV). A barrier joins r²SCAN's Fermi level to the bulk's HSE06 band edges through the electrostatic potential in that middle, with spin–orbit coupling in the valence edge. It and the interface energy are means of the cell's two interfaces. The interface energy is against the bulk semiconductor and the strained contact, whose strain energy is the learned potential's, at the chemical potentials given, which are in the middle of any range that is left free, and against the pure element for any added atoms. That with no reservoir has each cell at the potentials that favour it least, of those that the two crystals allow. A relaxation has settled once its forces are under 0.12 eV/Å and the next step promises under 0.03 eV, or once they are under 0.35 eV/Å and two steps have gained under 0.03 eV.", "check_against_measurements": {"summary": "This method failed its comparison with measurements on such contacts. Against published barriers of 12 compound contacts on Si and Ge, half of them sputtered nitrides and most with one reading, it was 0.30 eV off (root mean square). The difference between two contacts was 0.36 eV off, which is worse than the 0.26 eV of predicting none, and had the right sign in only 7 of 18 pairs that differ by 0.2 eV or more. Three of the nitrides, including the worst miss, had an amorphous layer at the interface, which the calculation lacks, but it fails without them too. SiGe and interface energies are unchecked. So these values are this method's, and aren't known to be a real contact's.", "properties": {}}, "notes": ["every interface is clean and at 0 K; the search lets the outer 3 to 4 Å of each crystal mix, which for a reactive metal can take up most or all of the contact, as that may be only 11 Å thick", "the search is short and can miss the lowest arrangement, and the barriers have no image lowering or band bending", "the k-mesh is shifted to leave out the zone's centre, so states at a band's very edge aren't sampled; a negative barrier means that the Fermi level lies in the band, and its size is rough", "VASP supplied the band edges' small steps from the k-mesh to the true extrema, and the spin–orbit shift"], "electron_barrier_eV": 0.42, "hole_barrier_eV": 0.7, "hse06_band_gap_eV": 1.12, "interface_energy_J_per_m2": 1.37, "interface_energy_with_no_reservoir_J_per_m2": 2.56, "values_are": "means over the cells", "cells_without_a_result": 0, "barrier_standard_error_eV": 0.08, "barrier_standard_error_is": "from the 0.14 eV by which such a contact's cells usually scatter", "chemical_potentials_against_the_elements_eV": {"Si": 0.0, "Ti": -1.32, "P": -1.32}, "cells": [{"contact_face": "(0001)", "contact_strains_percent": [4.1, -5.1], "area_angstrom2": 104.6, "formula": "P70Si130Ti83", "electron_barrier_eV": 0.37, "hole_barrier_eV": 0.75, "interface_energy_J_per_m2": 1.34, "k_mesh": [4, 2, 1], "largest_force_eV_per_angstrom": 0.095, "relaxation_settled": true, "thickest_mixed_layer_angstrom": 0.5, "contact_atoms": 153, "contact_atoms_over_3.6_angstrom_from_the_semiconductors": 118, "structure_from_the_learned_potential": {"lattice_angstrom": [[3.846, 5.44, 0.0], [-11.539, 10.879, 0.0], [-4.241, 4.877, 47.527]], "species": ["Ti", "Ti", "Ti", "Ti", "Ti", "Ti", "Ti", "Ti", "Ti", "Ti", "P", "P", "P", "P", "P", "P", "P", "P", "P", "P", "Ti", "Ti", "Ti", "Ti", "Ti", "Ti", "Ti", "Ti", "Ti", "Ti", "Si", "Si", "Si", "Si", "Si", "Si", "Si", "Si", "Si", "Si", "Ti", "Ti", "Si", "Si", "Si", "Si", "Si", "Si", "Si", "Si", "Si", "Si", "Si", "Si", "Si", "Si", "Si", "Si", "Si", "Si", "Si", "Si", "Si", "Si", "Si", "Si", "Si", "Si", "Si", "Si", "Si", "Si", "Si", "Si", "Si", "Si", "Si", "Si", "Si", "Si", "Si", "Si", "Si", "Si", "Si", "Si", "Si", "Si", "Si", "Si", "Si", "Si", "Si", "Si", "Si", "Si", "Si", "Si", "Si", "Si", "Si", "Si", "Si", "Si", "Si", "Si", "Si", "Si", "Si", "Si", "Si", "Si", "Si", "Si", "Si", "Si", "Si", "Si", "Si", "Si", "Si", "Si", "Si", "Si", "Si", "Si", "Si", "Si", "Si", "Si", "Si", "Si", "Si", "Si", "Si", "Si", "Si", "Si", "Si", "Si", "Si", "Si", "Si", "Si", "Si", "Si", "Si", "Si", "Si", "Si", "Si", "Si", "Ti", "Si", "Si", "Si", "Si", "Si", "Si", "Si", "Si", "Si", "Si", "Ti", "Ti", "Ti", "Ti", "Ti", "Ti", "Ti", "Ti", "Ti", "Ti", "P", "P", "P", "P", "P", "P", "P", "P", "P", "P", "Ti", "Ti", "Ti", "Ti", "Ti", "Ti", "Ti", "Ti", "Ti", "Ti", "P", "P", "P", "P", "P", "P", "P", "P", "P", "P", "Ti", "Ti", "Ti", "Ti", "Ti", "Ti", "Ti", "Ti", "Ti", "Ti", "P", "P", "P", "P", "P", "P", "P", "P", "P", "P", "Ti", "Ti", "Ti", "Ti", "Ti", "Ti", "Ti", "Ti", "Ti", "Ti", "P", "P", "P", "P", "P", "P", "P", "P", "P", "P", "Ti", "Ti", "Ti", "Ti", "Ti", "Ti", "Ti", "Ti", "Ti", "Ti", "P", "P", "P", "P", "P", "P", "P", "P", "P", "P", "Ti", "Ti", "Ti", "Ti", "Ti", "Ti", "Ti", "Ti", "Ti", "Ti", "P", "P", "P", "P", "P", "P", "P", "P", "P", "P"], "cartesian_positions_angstrom": [[0.742, 6.561, -16.385], [-2.752, 7.138, -16.37], [-1.174, 3.839, -16.37], [-0.854, 9.876, -16.347], [-9.261, 14.117, -16.302], [-5.823, 13.602, -16.285], [-6.184, 7.632, -16.296], [0.361, 0.563, -16.292], [-4.268, 10.377, -16.281], [-7.746, 10.904, -16.257], [-0.878, 7.831, -15.049], [-2.808, 5.126, -15.042], [0.678, 4.571, -15.006], [-1.285, 1.846, -14.991], [-7.466, 14.887, -14.912], [-7.82, 8.849, -14.896], [-4.312, 8.334, -14.906], [-5.929, 11.63, -14.832], [-2.428, 11.097, -14.851], [-9.38, 12.126, -14.818], [-0.964, 5.832, -13.718], [-2.922, 3.155, -13.714], [-5.926, 9.57, -13.612], [0.514, 2.634, -13.612], [-9.454, 10.038, -13.548], [-2.393, 9.034, -13.566], [-4.329, 6.292, -13.541], [-7.57, 12.975, -13.512], [2.436, 5.364, -13.528], [-4.074, 12.306, -13.494], [-2.467, 7.09, -11.935], [-1.297, 2.012, -11.927], [0.534, 4.579, -11.828], [-4.102, 9.917, -11.798], [-0.619, 9.702, -11.815], [-5.826, 8.018, -11.646], [-5.692, 13.564, -11.614], [-7.675, 9.654, -11.606], [-7.502, 15.211, -11.609], [-9.352, 13.715, -11.598], [0.086, 7.148, -11.509], [-1.983, 4.506, -11.41], [-3.883, 10.906, -9.686], [-1.991, 6.672, -9.662], [-3.973, 5.288, -9.668], [-9.553, 12.351, -9.634], [2.003, 6.868, -9.646], [-5.785, 6.816, -9.638], [-7.666, 10.934, -9.614], [-5.761, 12.321, -9.603], [-11.446, 10.938, -9.576], [0.055, 5.363, -9.608], [-1.98, 8.092, -7.728], [-3.86, 9.518, -7.754], [-7.678, 9.556, -7.697], [-5.778, 8.167, -7.703], [-1.912, 2.748, -7.7], [-9.556, 13.636, -7.676], [-7.651, 15.013, -7.66], [-5.751, 13.642, -7.666], [-3.898, 4.01, -7.701], [0.04, 4.079, -7.647], [-5.752, 12.242, -5.77], [-1.954, 6.772, -5.775], [-5.775, 6.799, -5.778], [-9.592, 12.254, -5.765], [1.937, 6.816, -5.774], [-7.676, 10.89, -5.762], [-3.878, 5.408, -5.786], [-3.84, 10.864, -5.794], [-11.522, 10.91, -5.745], [0.005, 5.468, -5.754], [-7.693, 9.519, -3.846], [-3.846, 4.08, -3.846], [-3.846, 9.519, -3.846], [-7.693, 14.959, -3.846], [0.0, 4.08, -3.846], [-5.77, 13.599, -3.846], [-1.923, 8.159, -3.846], [-5.77, 8.159, -3.846], [-9.616, 13.599, -3.846], [-1.923, 2.72, -3.846], [-5.77, 12.239, -1.923], [-1.923, 6.8, -1.923], [-5.77, 6.8, -1.923], [-9.616, 12.239, -1.923], [1.923, 6.8, -1.923], [-7.693, 10.879, -1.923], [-3.846, 5.44, -1.923], [-3.846, 10.879, -1.923], [-11.539, 10.879, -1.923], [0.0, 5.44, -1.923], [-7.693, 9.519, 0.0], [-3.846, 4.08, 0.0], [-3.846, 9.519, 0.0], [-7.693, 14.959, 0.0], [0.0, 4.08, 0.0], [-5.77, 13.599, 0.0], [-1.923, 8.159, 0.0], [-5.77, 8.159, 0.0], [-9.616, 13.599, 0.0], [-1.923, 2.72, 0.0], [-5.77, 12.239, 1.923], [-1.923, 6.8, 1.923], [-5.77, 6.8, 1.923], [-9.616, 12.239, 1.923], [1.923, 6.8, 1.923], [-7.693, 10.879, 1.923], [-3.846, 5.44, 1.923], [-3.846, 10.879, 1.923], [-11.539, 10.879, 1.923], [0.0, 5.44, 1.923], [-7.693, 9.519, 3.846], [-3.846, 4.08, 3.846], [-3.846, 9.519, 3.846], [-7.693, 14.959, 3.846], [0.0, 4.08, 3.846], [-5.77, 13.599, 3.846], [-1.923, 8.159, 3.846], [-5.77, 8.159, 3.846], [-9.616, 13.599, 3.846], [-1.923, 2.72, 3.846], [-5.763, 12.246, 5.774], [-1.912, 6.797, 5.767], [-5.752, 6.815, 5.768], [-9.649, 12.218, 5.775], [1.909, 6.788, 5.771], [-7.698, 10.9, 5.759], [-3.839, 5.448, 5.764], [-3.831, 10.902, 5.749], [-11.568, 10.845, 5.795], [-0.006, 5.42, 5.785], [-7.675, 9.502, 7.651], [-3.795, 9.551, 7.658], [-1.902, 8.17, 7.679], [-7.749, 14.883, 7.714], [-5.718, 8.196, 7.682], [-1.96, 2.708, 7.695], [-5.773, 13.603, 7.706], [-3.848, 4.111, 7.697], [-0.036, 4.055, 7.719], [1.858, 2.66, 7.726], [-7.678, 10.8, 9.595], [-3.745, 10.921, 9.566], [1.87, 6.751, 9.598], [-1.916, 6.828, 9.618], [-5.7, 12.241, 9.626], [-9.721, 12.102, 9.62], [-3.846, 5.484, 9.624], [-5.719, 6.93, 9.655], [-7.811, 16.169, 9.676], [-0.049, 5.386, 9.673], [-7.664, 12.57, 11.506], [-3.653, 9.761, 11.596], [-5.569, 8.35, 11.604], [-3.838, 4.187, 11.607], [-1.857, 8.095, 11.61], [-2.02, 2.478, 11.626], [-7.514, 9.888, 11.769], [-0.172, 4.14, 11.688], [-8.076, 15.213, 11.832], [-5.197, 12.956, 11.858], [-10.308, 12.75, 11.815], [-5.3, 10.745, 13.477], [-0.204, 6.872, 13.485], [-3.742, 7.509, 13.493], [-0.543, 0.894, 13.562], [-1.779, 10.017, 13.54], [1.476, 3.628, 13.61], [-7.2, 8.006, 13.601], [-2.075, 4.104, 13.59], [-8.724, 11.32, 13.658], [-6.751, 13.983, 13.689], [-5.546, 6.66, 14.808], [-2.083, 6.174, 14.794], [1.406, 5.659, 14.87], [-3.649, 9.428, 14.884], [-0.128, 8.838, 14.879], [-0.455, 2.905, 14.908], [-7.071, 9.994, 14.93], [-5.148, 12.674, 14.963], [-10.52, 10.554, 14.992], [-8.564, 13.254, 15.03], [-3.899, 5.444, 16.231], [-3.504, 11.414, 16.271], [-1.988, 8.144, 16.252], [-0.438, 4.936, 16.27], [1.511, 7.632, 16.282], [-5.452, 8.674, 16.269], [-8.889, 9.255, 16.328], [3.005, 4.418, 16.338], [1.096, 1.674, 16.35], [-6.961, 11.956, 16.355], [-5.333, 10.686, 17.863], [-7.263, 7.976, 17.866], [-6.884, 13.987, 17.894], [-8.808, 11.256, 17.9], [-0.741, 0.948, 17.889], [-0.35, 6.916, 17.838], [1.179, 3.676, 17.885], [-2.269, 4.201, 17.84], [-1.876, 10.154, 17.832], [-3.812, 7.432, 17.83], [-6.961, 11.972, 19.458], [-8.888, 9.253, 19.462], [3.024, 4.377, 19.462], [1.102, 1.657, 19.462], [1.478, 7.643, 19.44], [-1.977, 8.166, 19.423], [-0.445, 4.924, 19.442], [-3.898, 5.446, 19.426], [-3.502, 11.417, 19.438], [-5.426, 8.698, 19.439], [-5.118, 12.682, 20.816], [-7.042, 9.963, 20.816], [-10.512, 10.52, 20.818], [-8.587, 13.239, 20.816], [-0.524, 2.912, 20.809], [-0.141, 8.886, 20.8], [1.4, 5.632, 20.809], [-2.063, 6.168, 20.801], [-5.512, 6.698, 20.805], [-3.588, 9.418, 20.804], [-5.199, 10.677, 22.176], [-7.123, 7.957, 22.176], [-6.742, 13.948, 22.177], [-8.665, 11.229, 22.177], [-0.599, 0.901, 22.172], [-0.218, 6.882, 22.168], [1.324, 3.62, 22.171], [-2.142, 4.162, 22.167], [-1.748, 10.136, 22.17], [-3.671, 7.417, 22.171], [-6.835, 11.947, 23.756], [-8.759, 9.227, 23.756], [-8.383, 15.214, 23.752], [-10.306, 12.496, 23.752], [-2.23, 2.158, 23.748], [-1.838, 8.136, 23.751], [-0.307, 4.877, 23.748], [-3.761, 5.416, 23.751], [-3.37, 11.398, 23.756], [-5.293, 8.678, 23.756], [-5.204, 10.682, 25.332], [-7.128, 7.963, 25.332], [-6.755, 13.954, 25.33], [-8.678, 11.235, 25.329], [-0.607, 0.899, 25.329], [-0.213, 6.874, 25.33], [1.316, 3.619, 25.33], [-2.136, 4.154, 25.331], [-1.74, 10.132, 25.332], [-3.663, 7.413, 25.332], [-5.13, 12.695, 26.692], [-7.054, 9.976, 26.69], [-10.53, 10.527, 26.692], [-8.606, 13.246, 26.692], [-0.525, 2.9, 26.701], [-0.124, 8.872, 26.701], [1.398, 5.622, 26.7], [-2.047, 6.152, 26.7], [-5.503, 6.698, 26.695], [-3.579, 9.419, 26.696], [-6.984, 11.992, 28.043], [-8.908, 9.273, 28.042], [3.013, 4.374, 28.061], [1.091, 1.654, 28.064], [1.488, 7.618, 28.077], [-1.959, 8.152, 28.064], [-0.434, 4.896, 28.074], [-3.883, 5.433, 28.064], [-3.5, 11.431, 28.047], [-5.427, 8.711, 28.044], [-5.348, 10.721, 29.602], [-7.274, 8.012, 29.609], [-6.906, 14.01, 29.626], [-8.828, 11.279, 29.621], [-0.735, 0.919, 29.67], [-0.344, 6.879, 29.668], [1.193, 3.646, 29.672], [-2.26, 4.17, 29.67], [-1.862, 10.146, 29.642], [-3.793, 7.431, 29.637]]}, "structure_relaxed_in_r2scan": {"lattice_angstrom": [[3.846, 5.44, 0.0], [-11.539, 10.879, 0.0], [-4.238, 4.871, 47.508]], "species": ["Ti", "Ti", "Ti", "Ti", "Ti", "Ti", "Ti", "Ti", "Ti", "Ti", "P", "P", "P", "P", "P", "P", "P", "P", "P", "P", "Ti", "Ti", "Ti", "Ti", "Ti", "Ti", "Ti", "Ti", "Ti", "Ti", "Si", "Si", "Si", "Si", "Si", "Si", "Si", "Si", "Si", "Si", "Ti", "Ti", "Si", "Si", "Si", "Si", "Si", "Si", "Si", "Si", "Si", "Si", "Si", "Si", "Si", "Si", "Si", "Si", "Si", "Si", "Si", "Si", "Si", "Si", "Si", "Si", "Si", "Si", "Si", "Si", "Si", "Si", "Si", "Si", "Si", "Si", "Si", "Si", "Si", "Si", "Si", "Si", "Si", "Si", "Si", "Si", "Si", "Si", "Si", "Si", "Si", "Si", "Si", "Si", "Si", "Si", "Si", "Si", "Si", "Si", "Si", "Si", "Si", "Si", "Si", "Si", "Si", "Si", "Si", "Si", "Si", "Si", "Si", "Si", "Si", "Si", "Si", "Si", "Si", "Si", "Si", "Si", "Si", "Si", "Si", "Si", "Si", "Si", "Si", "Si", "Si", "Si", "Si", "Si", "Si", "Si", "Si", "Si", "Si", "Si", "Si", "Si", "Si", "Si", "Si", "Si", "Si", "Si", "Si", "Si", "Si", "Si", "Ti", "Si", "Si", "Si", "Si", "Si", "Si", "Si", "Si", "Si", "Si", "Ti", "Ti", "Ti", "Ti", "Ti", "Ti", "Ti", "Ti", "Ti", "Ti", "P", "P", "P", "P", "P", "P", "P", "P", "P", "P", "Ti", "Ti", "Ti", "Ti", "Ti", "Ti", "Ti", "Ti", "Ti", "Ti", "P", "P", "P", "P", "P", "P", "P", "P", "P", "P", "Ti", "Ti", "Ti", "Ti", "Ti", "Ti", "Ti", "Ti", "Ti", "Ti", "P", "P", "P", "P", "P", "P", "P", "P", "P", "P", "Ti", "Ti", "Ti", "Ti", "Ti", "Ti", "Ti", "Ti", "Ti", "Ti", "P", "P", "P", "P", "P", "P", "P", "P", "P", "P", "Ti", "Ti", "Ti", "Ti", "Ti", "Ti", "Ti", "Ti", "Ti", "Ti", "P", "P", "P", "P", "P", "P", "P", "P", "P", "P", "Ti", "Ti", "Ti", "Ti", "Ti", "Ti", "Ti", "Ti", "Ti", "Ti", "P", "P", "P", "P", "P", "P", "P", "P", "P", "P"], "cartesian_positions_angstrom": [[0.745, 6.564, -16.379], [-2.733, 7.143, -16.362], [-1.179, 3.848, -16.36], [-0.838, 9.869, -16.347], [-9.263, 14.123, -16.315], [-5.807, 13.606, -16.304], [-6.202, 7.663, -16.302], [0.347, 0.567, -16.303], [-4.276, 10.388, -16.305], [-7.745, 10.907, -16.285], [-0.865, 7.835, -15.031], [-2.806, 5.137, -15.032], [0.674, 4.573, -14.987], [-1.292, 1.849, -14.97], [-7.455, 14.879, -14.926], [-7.815, 8.865, -14.89], [-4.312, 8.35, -14.918], [-5.926, 11.637, -14.855], [-2.432, 11.114, -14.88], [-9.381, 12.118, -14.824], [-0.971, 5.842, -13.684], [-2.918, 3.168, -13.688], [-5.913, 9.601, -13.62], [0.515, 2.633, -13.608], [-9.461, 10.044, -13.554], [-2.393, 9.072, -13.584], [-4.356, 6.321, -13.553], [-7.571, 12.975, -13.54], [2.44, 5.348, -13.53], [-4.109, 12.324, -13.509], [-2.539, 7.163, -11.888], [-1.301, 1.988, -11.904], [0.533, 4.593, -11.824], [-4.054, 9.909, -11.792], [-0.635, 9.729, -11.82], [-5.765, 8.008, -11.648], [-5.676, 13.506, -11.634], [-7.662, 9.588, -11.614], [-7.482, 15.175, -11.625], [-9.372, 13.719, -11.604], [0.032, 7.158, -11.516], [-1.966, 4.485, -11.439], [-3.881, 10.909, -9.675], [-2.018, 6.658, -9.645], [-4.011, 5.275, -9.679], [-9.547, 12.347, -9.633], [2.026, 6.839, -9.651], [-5.797, 6.833, -9.623], [-7.664, 10.906, -9.637], [-5.766, 12.306, -9.597], [-11.428, 10.911, -9.59], [0.05, 5.372, -9.592], [-1.988, 8.082, -7.719], [-3.859, 9.525, -7.746], [-7.685, 9.554, -7.7], [-5.778, 8.171, -7.693], [-1.914, 2.732, -7.706], [-9.557, 13.627, -7.674], [-7.647, 15.004, -7.663], [-5.754, 13.627, -7.665], [-3.905, 3.999, -7.714], [0.034, 4.067, -7.646], [-5.752, 12.241, -5.766], [-1.957, 6.768, -5.772], [-5.773, 6.801, -5.776], [-9.594, 12.253, -5.763], [1.934, 6.815, -5.773], [-7.678, 10.886, -5.765], [-3.879, 5.399, -5.791], [-3.839, 10.863, -5.789], [-11.525, 10.905, -5.75], [0.002, 5.461, -5.757], [-7.693, 9.519, -3.846], [-3.846, 4.08, -3.846], [-3.846, 9.519, -3.846], [-7.693, 14.959, -3.846], [0.0, 4.08, -3.846], [-5.77, 13.599, -3.846], [-1.923, 8.159, -3.846], [-5.77, 8.159, -3.846], [-9.616, 13.599, -3.846], [-1.923, 2.72, -3.846], [-5.77, 12.239, -1.923], [-1.923, 6.8, -1.923], [-5.77, 6.8, -1.923], [-9.616, 12.239, -1.923], [1.923, 6.8, -1.923], [-7.693, 10.879, -1.923], [-3.846, 5.44, -1.923], [-3.846, 10.879, -1.923], [-11.539, 10.879, -1.923], [0.0, 5.44, -1.923], [-7.693, 9.519, 0.0], [-3.846, 4.08, 0.0], [-3.846, 9.519, 0.0], [-7.693, 14.959, 0.0], [0.0, 4.08, 0.0], [-5.77, 13.599, 0.0], [-1.923, 8.159, 0.0], [-5.77, 8.159, 0.0], [-9.616, 13.599, 0.0], [-1.923, 2.72, 0.0], [-5.77, 12.239, 1.923], [-1.923, 6.8, 1.923], [-5.77, 6.8, 1.923], [-9.616, 12.239, 1.923], [1.923, 6.8, 1.923], [-7.693, 10.879, 1.923], [-3.846, 5.44, 1.923], [-3.846, 10.879, 1.923], [-11.539, 10.879, 1.923], [0.0, 5.44, 1.923], [-7.693, 9.519, 3.846], [-3.846, 4.08, 3.846], [-3.846, 9.519, 3.846], [-7.693, 14.959, 3.846], [0.0, 4.08, 3.846], [-5.77, 13.599, 3.846], [-1.923, 8.159, 3.846], [-5.77, 8.159, 3.846], [-9.616, 13.599, 3.846], [-1.923, 2.72, 3.846], [-5.762, 12.246, 5.776], [-1.91, 6.796, 5.762], [-5.75, 6.815, 5.765], [-9.65, 12.215, 5.775], [1.909, 6.791, 5.77], [-7.698, 10.895, 5.76], [-3.839, 5.445, 5.766], [-3.83, 10.899, 5.752], [-11.57, 10.84, 5.797], [-0.004, 5.417, 5.782], [-7.677, 9.494, 7.646], [-3.788, 9.548, 7.66], [-1.9, 8.162, 7.673], [-7.749, 14.877, 7.717], [-5.715, 8.192, 7.676], [-1.957, 2.708, 7.692], [-5.77, 13.592, 7.714], [-3.85, 4.113, 7.701], [-0.033, 4.057, 7.715], [1.86, 2.65, 7.723], [-7.676, 10.792, 9.592], [-3.728, 10.907, 9.574], [1.87, 6.757, 9.587], [-1.912, 6.831, 9.61], [-5.687, 12.213, 9.634], [-9.73, 12.086, 9.61], [-3.838, 5.475, 9.641], [-5.714, 6.938, 9.652], [-7.818, 16.16, 9.679], [-0.046, 5.389, 9.662], [-7.662, 12.596, 11.496], [-3.651, 9.745, 11.615], [-5.585, 8.358, 11.606], [-3.83, 4.16, 11.617], [-1.847, 8.058, 11.638], [-1.981, 2.485, 11.622], [-7.518, 9.911, 11.794], [-0.154, 4.13, 11.677], [-8.111, 15.237, 11.86], [-5.189, 12.901, 11.872], [-10.305, 12.763, 11.81], [-5.315, 10.719, 13.495], [-0.251, 6.907, 13.515], [-3.756, 7.502, 13.51], [-0.545, 0.924, 13.567], [-1.778, 10.019, 13.543], [1.476, 3.669, 13.62], [-7.202, 8.004, 13.6], [-2.06, 4.137, 13.594], [-8.692, 11.345, 13.657], [-6.736, 13.976, 13.699], [-5.547, 6.65, 14.813], [-2.082, 6.181, 14.827], [1.409, 5.681, 14.882], [-3.637, 9.408, 14.894], [-0.119, 8.857, 14.887], [-0.454, 2.93, 14.92], [-7.068, 9.988, 14.948], [-5.145, 12.668, 14.964], [-10.501, 10.565, 14.991], [-8.559, 13.274, 15.031], [-3.906, 5.456, 16.269], [-3.506, 11.404, 16.283], [-1.978, 8.156, 16.286], [-0.428, 4.947, 16.303], [1.502, 7.655, 16.299], [-5.445, 8.671, 16.292], [-8.89, 9.256, 16.344], [3.019, 4.424, 16.358], [1.102, 1.685, 16.355], [-6.962, 11.968, 16.372], [-5.334, 10.686, 17.861], [-7.262, 7.969, 17.863], [-6.887, 13.991, 17.891], [-8.814, 11.263, 17.899], [-0.732, 0.958, 17.888], [-0.35, 6.931, 17.844], [1.185, 3.682, 17.881], [-2.27, 4.215, 17.845], [-1.881, 10.165, 17.839], [-3.81, 7.44, 17.835], [-6.965, 11.975, 19.451], [-8.886, 9.252, 19.455], [3.034, 4.376, 19.458], [1.113, 1.651, 19.464], [1.487, 7.641, 19.442], [-1.973, 8.169, 19.428], [-0.433, 4.921, 19.44], [-3.895, 5.446, 19.427], [-3.505, 11.416, 19.435], [-5.427, 8.7, 19.435], [-5.123, 12.686, 20.814], [-7.047, 9.968, 20.815], [-10.512, 10.522, 20.823], [-8.588, 13.244, 20.82], [-0.52, 2.914, 20.813], [-0.138, 8.888, 20.802], [1.403, 5.634, 20.814], [-2.06, 6.169, 20.802], [-5.515, 6.701, 20.806], [-3.592, 9.421, 20.808], [-5.212, 10.687, 22.183], [-7.135, 7.966, 22.184], [-6.749, 13.951, 22.19], [-8.672, 11.235, 22.19], [-0.603, 0.905, 22.186], [-0.224, 6.886, 22.179], [1.321, 3.624, 22.187], [-2.146, 4.165, 22.179], [-1.754, 10.14, 22.18], [-3.679, 7.42, 22.181], [-6.836, 11.949, 23.751], [-8.759, 9.23, 23.751], [-8.381, 15.217, 23.75], [-10.305, 12.497, 23.751], [-2.231, 2.159, 23.746], [-1.841, 8.137, 23.746], [-0.307, 4.879, 23.746], [-3.763, 5.418, 23.746], [-3.372, 11.4, 23.748], [-5.296, 8.68, 23.748], [-5.207, 10.687, 25.31], [-7.132, 7.964, 25.31], [-6.758, 13.957, 25.314], [-8.681, 11.24, 25.315], [-0.607, 0.901, 25.316], [-0.22, 6.877, 25.314], [1.315, 3.622, 25.316], [-2.141, 4.158, 25.314], [-1.75, 10.141, 25.314], [-3.673, 7.419, 25.313], [-5.127, 12.697, 26.679], [-7.051, 9.976, 26.675], [-10.523, 10.526, 26.686], [-8.599, 13.246, 26.687], [-0.524, 2.902, 26.691], [-0.128, 8.876, 26.689], [1.4, 5.625, 26.69], [-2.051, 6.156, 26.692], [-5.506, 6.702, 26.684], [-3.583, 9.421, 26.682], [-6.967, 11.981, 28.042], [-8.892, 9.269, 28.041], [3.021, 4.372, 28.055], [1.098, 1.651, 28.058], [1.49, 7.622, 28.067], [-1.963, 8.158, 28.061], [-0.432, 4.894, 28.067], [-3.889, 5.432, 28.06], [-3.5, 11.428, 28.046], [-5.424, 8.712, 28.043], [-5.349, 10.725, 29.594], [-7.268, 8.009, 29.602], [-6.896, 14.009, 29.614], [-8.819, 11.284, 29.612], [-0.736, 0.928, 29.651], [-0.342, 6.885, 29.655], [1.19, 3.656, 29.654], [-2.265, 4.18, 29.652], [-1.869, 10.146, 29.633], [-3.794, 7.429, 29.63]]}}, {"contact_face": "(0001)", "contact_strains_percent": [4.1, -5.1], "area_angstrom2": 104.6, "formula": "P50Si132Ti60", "electron_barrier_eV": 0.51, "hole_barrier_eV": 0.61, "interface_energy_J_per_m2": 1.47, "k_mesh": [4, 2, 1], "largest_force_eV_per_angstrom": 0.097, "relaxation_settled": true, "thickest_mixed_layer_angstrom": 0.0, "contact_atoms": 110, "contact_atoms_over_3.6_angstrom_from_the_semiconductors": 80, "structure_from_the_learned_potential": {"lattice_angstrom": [[-7.693, 5.44, 0.0], [-3.846, -10.879, 0.0], [-2.688, -3.475, 41.87]], "species": ["Ti", "Ti", "Ti", "Ti", "Ti", "Ti", "Ti", "Ti", "Ti", "Ti", "P", "P", "P", "P", "P", "P", "P", "P", "P", "P", "Ti", "Ti", "Ti", "Ti", "Ti", "Ti", "Ti", "Ti", "Ti", "Ti", "Si", "Si", "Si", "Si", "Si", "Si", "Si", "Si", "Si", "Si", "Si", "Si", "Si", "Si", "Si", "Si", "Si", "Si", "Si", "Si", "Si", "Si", "Si", "Si", "Si", "Si", "Si", "Si", "Si", "Si", "Si", "Si", "Si", "Si", "Si", "Si", "Si", "Si", "Si", "Si", "Si", "Si", "Si", "Si", "Si", "Si", "Si", "Si", "Si", "Si", "Si", "Si", "Si", "Si", "Si", "Si", "Si", "Si", "Si", "Si", "Si", "Si", "Si", "Si", "Si", "Si", "Si", "Si", "Si", "Si", "Si", "Si", "Si", "Si", "Si", "Si", "Si", "Si", "Si", "Si", "Si", "Si", "Si", "Si", "Si", "Si", "Si", "Si", "Si", "Si", "Si", "Si", "Si", "Si", "Si", "Si", "Si", "Si", "Si", "Si", "Si", "Si", "Si", "Si", "Si", "Si", "Si", "Si", "Si", "Si", "Si", "Si", "Si", "Si", "Si", "Si", "Si", "Si", "Si", "Si", "Si", "Si", "Si", "Si", "Si", "Si", "Si", "Si", "Si", "Si", "Si", "Si", "Ti", "Ti", "Ti", "Ti", "Ti", "Ti", "Ti", "Ti", "Ti", "Ti", "P", "P", "P", "P", "P", "P", "P", "P", "P", "P", "Ti", "Ti", "Ti", "Ti", "Ti", "Ti", "Ti", "Ti", "Ti", "Ti", "P", "P", "P", "P", "P", "P", "P", "P", "P", "P", "Ti", "Ti", "Ti", "Ti", "Ti", "Ti", "Ti", "Ti", "Ti", "Ti", "P", "P", "P", "P", "P", "P", "P", "P", "P", "P", "Ti", "Ti", "Ti", "Ti", "Ti", "Ti", "Ti", "Ti", "Ti", "Ti", "P", "P", "P", "P", "P", "P", "P", "P", "P", "P"], "cartesian_positions_angstrom": [[-5.844, 3.858, -16.479], [-5.152, 0.531, -16.455], [-1.667, -0.498, -16.451], [-6.19, -8.151, -16.433], [-6.977, -4.854, -16.412], [-8.631, 1.647, -16.416], [-7.797, -1.617, -16.403], [-10.491, -3.762, -16.402], [-4.336, -2.702, -16.391], [-3.541, -5.947, -16.384], [-4.401, 2.362, -15.16], [-7.892, 3.523, -15.136], [-3.709, -0.82, -15.051], [-8.99, -5.168, -15.056], [-7.198, 0.238, -15.017], [-5.565, -6.302, -15.0], [-6.321, -2.99, -14.974], [-9.787, -1.929, -14.964], [-4.83, -9.607, -14.975], [-2.919, -4.074, -14.914], [-6.414, 2.134, -13.894], [-7.654, -6.713, -13.823], [-10.969, -5.592, -13.788], [-2.16, -2.091, -13.719], [-4.144, -7.764, -13.698], [-8.293, -3.34, -13.648], [-4.943, -4.471, -13.637], [-3.059, 0.991, -13.637], [-5.716, -1.046, -13.591], [-9.195, -0.067, -13.584], [-5.731, 3.657, -12.021], [-5.074, 1.238, -11.96], [-6.006, -8.042, -11.727], [-7.754, -1.405, -11.703], [-3.751, -1.273, -11.69], [-9.877, -2.732, -11.685], [-3.864, -6.365, -11.674], [-5.745, -2.866, -11.65], [-7.978, 4.225, -11.625], [-1.717, -3.162, -11.589], [-7.528, -6.173, -11.473], [-5.86, -9.4, -9.708], [-5.683, 1.103, -9.676], [-7.672, -0.175, -9.652], [-0.119, 0.079, -9.65], [-9.743, -3.963, -9.644], [-3.726, -0.15, -9.578], [-3.883, -5.383, -9.566], [-1.858, -4.187, -9.533], [-5.727, -3.908, -9.535], [-7.715, -5.163, -9.46], [-5.755, 2.701, -7.85], [-7.681, 4.091, -7.752], [-5.806, -8.122, -7.722], [-7.718, -6.755, -7.712], [-1.857, -2.763, -7.655], [-9.668, -2.692, -7.671], [-3.884, -6.776, -7.672], [-7.698, -1.392, -7.653], [-3.751, -1.397, -7.619], [-5.725, -2.651, -7.594], [-5.778, -4.091, -5.747], [-5.757, 1.391, -5.831], [-1.902, -4.104, -5.74], [-5.76, -9.501, -5.792], [-9.634, -4.08, -5.769], [-3.826, 0.026, -5.758], [-7.716, -5.44, -5.76], [0.001, -0.015, -5.79], [-3.852, -5.428, -5.751], [-7.672, 0.005, -5.763], [-3.846, -1.36, -3.846], [-7.693, -6.8, -3.846], [-7.693, 4.08, -3.846], [-3.846, -6.8, -3.846], [-7.693, -1.36, -3.846], [-5.77, -8.159, -3.846], [-5.77, -2.72, -3.846], [-9.616, -2.72, -3.846], [-1.923, -2.72, -3.846], [-5.77, 2.72, -3.846], [-5.77, -9.519, -1.923], [-5.77, -4.08, -1.923], [-9.616, -4.08, -1.923], [-1.923, -4.08, -1.923], [-5.77, 1.36, -1.923], [-3.846, -5.44, -1.923], [-3.846, 0.0, -1.923], [-7.693, 0.0, -1.923], [0.0, 0.0, -1.923], [-7.693, -5.44, -1.923], [-3.846, -6.8, 0.0], [-3.846, -1.36, 0.0], [-7.693, -1.36, 0.0], [-7.693, 4.08, 0.0], [-7.693, -6.8, 0.0], [-1.923, -2.72, 0.0], [-5.77, -8.159, 0.0], [-5.77, 2.72, 0.0], [-9.616, -2.72, 0.0], [-5.77, -2.72, 0.0], [-1.923, -4.08, 1.923], [-5.77, -9.519, 1.923], [-5.77, 1.36, 1.923], [-9.616, -4.08, 1.923], [-5.77, -4.08, 1.923], [0.0, 0.0, 1.923], [-3.846, -5.44, 1.923], [-7.693, -5.44, 1.923], [-7.693, 0.0, 1.923], [-3.846, 0.0, 1.923], [-7.693, 4.08, 3.846], [-3.846, -6.8, 3.846], [-7.693, -6.8, 3.846], [-7.693, -1.36, 3.846], [-3.846, -1.36, 3.846], [-9.616, -2.72, 3.846], [-1.923, -2.72, 3.846], [-5.77, -2.72, 3.846], [-5.77, 2.72, 3.846], [-5.77, -8.159, 3.846], [-9.638, -4.105, 5.759], [-1.916, -4.091, 5.751], [-5.79, -4.085, 5.764], [-5.747, 1.36, 5.762], [-5.772, -9.503, 5.791], [-7.685, 0.009, 5.749], [-0.012, -0.018, 5.791], [-3.829, 0.0, 5.768], [-7.705, -5.469, 5.83], [-3.866, -5.416, 5.74], [-7.74, -1.43, 7.597], [-9.714, -2.684, 7.62], [-5.764, -2.687, 7.653], [-3.794, -1.386, 7.67], [-1.884, -2.741, 7.669], [-3.913, -6.756, 7.655], [-5.746, 2.676, 7.714], [-7.656, 4.046, 7.724], [-5.781, -8.17, 7.755], [-7.708, -6.779, 7.848], [-5.747, 1.081, 9.46], [-7.739, -0.166, 9.533], [-3.913, -5.329, 9.53], [-1.889, -4.131, 9.564], [-9.743, -3.932, 9.582], [-3.72, -0.118, 9.644], [-5.652, -9.6, 9.651], [-5.792, -3.902, 9.654], [-7.781, -5.18, 9.674], [-7.605, 5.317, 9.715], [-5.943, 2.074, 11.483], [-4.016, -6.376, 11.575], [-5.49, -8.303, 11.623], [-7.718, -1.213, 11.644], [-1.901, -3.148, 11.673], [-3.588, -1.353, 11.682], [-9.715, -2.792, 11.682], [-5.715, -2.671, 11.701], [-7.463, 3.952, 11.731], [-8.384, -5.328, 11.955], [-7.739, -7.738, 12.018], [-4.265, -4.0, 13.581], [-7.751, -3.02, 13.589], [-10.402, -5.058, 13.632], [-8.519, 0.397, 13.632], [-5.171, -0.725, 13.643], [-1.628, -1.747, 13.7], [-3.612, -7.419, 13.723], [-2.492, 1.523, 13.791], [-5.808, 2.648, 13.823], [-7.048, -6.207, 13.892], [-2.852, -5.435, 14.914], [-0.94, 0.098, 14.974], [-3.678, -2.14, 14.963], [-7.14, -1.078, 14.973], [-7.897, 2.229, 14.998], [-6.267, -4.307, 15.013], [-4.473, 1.1, 15.055], [-9.755, -3.249, 15.05], [-5.572, -7.592, 15.139], [-9.062, -6.43, 15.16], [-9.126, -1.367, 16.387], [-2.228, -3.563, 16.381], [-2.972, -0.308, 16.398], [-5.666, -2.452, 16.399], [-4.832, -5.715, 16.412], [-6.485, 0.785, 16.41], [-7.271, 4.08, 16.429], [-4.102, -9.011, 16.447], [-8.31, -4.599, 16.452], [-7.621, -7.926, 16.476], [-6.906, -6.058, 18.003], [-3.447, -7.141, 17.993], [-7.683, -2.77, 17.995], [-2.317, 1.536, 17.991], [-10.383, -4.974, 18.0], [-5.014, -0.62, 17.98], [-1.568, -1.72, 17.977], [-5.806, 2.632, 17.993], [-4.226, -3.875, 17.979], [-8.487, 0.471, 17.976], [-8.353, -4.631, 19.569], [-4.886, -5.724, 19.57], [-9.128, -1.371, 19.578], [-7.6, -7.909, 19.563], [-4.126, -8.992, 19.568], [-6.452, 0.79, 19.573], [-2.986, -0.301, 19.571], [-7.221, 4.059, 19.568], [-5.664, -2.461, 19.574], [-2.212, -3.558, 19.575], [-9.04, -6.49, 20.922], [-5.579, -7.581, 20.922], [-9.809, -3.229, 20.936], [-4.422, 1.121, 20.93], [-0.964, 0.037, 20.927], [-7.11, -1.057, 20.949], [-3.648, -2.145, 20.944], [-7.881, 2.211, 20.94], [-6.341, -4.318, 20.935], [-2.879, -5.406, 20.948], [-7.022, -6.174, 22.291], [-3.57, -7.261, 22.299], [-7.797, -2.914, 22.3], [-2.399, 1.452, 22.293], [-10.486, -5.085, 22.295], [-5.083, -0.725, 22.3], [-1.624, -1.806, 22.298], [-5.852, 2.543, 22.296], [-4.331, -3.994, 22.301], [-8.55, 0.364, 22.306], [-8.467, -4.777, 23.875], [-5.011, -5.845, 23.877], [-9.245, -1.489, 23.868], [-7.664, -8.018, 23.893], [-4.232, -9.112, 23.89], [-6.499, 0.7, 23.878], [-3.043, -0.388, 23.892], [-7.291, 3.952, 23.89], [-5.768, -2.573, 23.869], [-2.295, -3.644, 23.878]]}, "structure_relaxed_in_r2scan": {"lattice_angstrom": [[-7.693, 5.44, 0.0], [-3.846, -10.879, 0.0], [-2.675, -3.474, 41.847]], "species": ["Ti", "Ti", "Ti", "Ti", "Ti", "Ti", "Ti", "Ti", "Ti", "Ti", "P", "P", "P", "P", "P", "P", "P", "P", "P", "P", "Ti", "Ti", "Ti", "Ti", "Ti", "Ti", "Ti", "Ti", "Ti", "Ti", "Si", "Si", "Si", "Si", "Si", "Si", "Si", "Si", "Si", "Si", "Si", "Si", "Si", "Si", "Si", "Si", "Si", "Si", "Si", "Si", "Si", "Si", "Si", "Si", "Si", "Si", "Si", "Si", "Si", "Si", "Si", "Si", "Si", "Si", "Si", "Si", "Si", "Si", "Si", "Si", "Si", "Si", "Si", "Si", "Si", "Si", "Si", "Si", "Si", "Si", "Si", "Si", "Si", "Si", "Si", "Si", "Si", "Si", "Si", "Si", "Si", "Si", "Si", "Si", "Si", "Si", "Si", "Si", "Si", "Si", "Si", "Si", "Si", "Si", "Si", "Si", "Si", "Si", "Si", "Si", "Si", "Si", "Si", "Si", "Si", "Si", "Si", "Si", "Si", "Si", "Si", "Si", "Si", "Si", "Si", "Si", "Si", "Si", "Si", "Si", "Si", "Si", "Si", "Si", "Si", "Si", "Si", "Si", "Si", "Si", "Si", "Si", "Si", "Si", "Si", "Si", "Si", "Si", "Si", "Si", "Si", "Si", "Si", "Si", "Si", "Si", "Si", "Si", "Si", "Si", "Si", "Si", "Ti", "Ti", "Ti", "Ti", "Ti", "Ti", "Ti", "Ti", "Ti", "Ti", "P", "P", "P", "P", "P", "P", "P", "P", "P", "P", "Ti", "Ti", "Ti", "Ti", "Ti", "Ti", "Ti", "Ti", "Ti", "Ti", "P", "P", "P", "P", "P", "P", "P", "P", "P", "P", "Ti", "Ti", "Ti", "Ti", "Ti", "Ti", "Ti", "Ti", "Ti", "Ti", "P", "P", "P", "P", "P", "P", "P", "P", "P", "P", "Ti", "Ti", "Ti", "Ti", "Ti", "Ti", "Ti", "Ti", "Ti", "Ti", "P", "P", "P", "P", "P", "P", "P", "P", "P", "P"], "cartesian_positions_angstrom": [[-5.861, 3.877, -16.477], [-5.149, 0.539, -16.456], [-1.646, -0.5, -16.442], [-6.21, -8.139, -16.438], [-6.991, -4.872, -16.407], [-8.618, 1.659, -16.417], [-7.823, -1.623, -16.414], [-10.51, -3.754, -16.407], [-4.331, -2.717, -16.405], [-3.548, -5.966, -16.387], [-4.424, 2.37, -15.15], [-7.892, 3.536, -15.113], [-3.715, -0.827, -15.052], [-9.006, -5.147, -15.041], [-7.198, 0.237, -15.012], [-5.579, -6.302, -14.983], [-6.318, -2.981, -15.003], [-9.799, -1.933, -14.953], [-4.847, -9.597, -14.96], [-2.915, -4.07, -14.925], [-6.424, 2.138, -13.866], [-7.686, -6.701, -13.829], [-10.992, -5.573, -13.761], [-2.17, -2.096, -13.705], [-4.175, -7.764, -13.675], [-8.271, -3.307, -13.67], [-4.94, -4.448, -13.657], [-3.081, 0.982, -13.637], [-5.737, -1.048, -13.596], [-9.197, -0.072, -13.584], [-5.732, 3.666, -11.988], [-5.079, 1.191, -11.963], [-6.045, -8.109, -11.734], [-7.749, -1.396, -11.71], [-3.74, -1.203, -11.729], [-9.882, -2.705, -11.7], [-3.82, -6.318, -11.694], [-5.729, -2.886, -11.668], [-7.977, 4.195, -11.613], [-1.626, -3.241, -11.616], [-7.506, -6.236, -11.443], [-5.856, -9.41, -9.692], [-5.682, 1.098, -9.671], [-7.669, -0.191, -9.644], [-0.122, 0.062, -9.652], [-9.755, -3.961, -9.668], [-3.72, -0.159, -9.58], [-3.882, -5.383, -9.566], [-1.854, -4.193, -9.529], [-5.725, -3.9, -9.54], [-7.715, -5.159, -9.465], [-5.758, 2.699, -7.852], [-7.684, 4.089, -7.751], [-5.808, -8.12, -7.722], [-7.722, -6.75, -7.713], [-1.854, -2.768, -7.654], [-9.669, -2.703, -7.681], [-3.884, -6.779, -7.674], [-7.698, -1.4, -7.648], [-3.75, -1.405, -7.618], [-5.725, -2.659, -7.591], [-5.775, -4.096, -5.745], [-5.759, 1.39, -5.834], [-1.899, -4.105, -5.74], [-5.762, -9.499, -5.791], [-9.637, -4.079, -5.77], [-3.826, 0.024, -5.762], [-7.717, -5.438, -5.761], [0.0, -0.016, -5.791], [-3.848, -5.432, -5.754], [-7.672, 0.001, -5.764], [-3.846, -1.36, -3.846], [-7.693, -6.8, -3.846], [-7.693, 4.08, -3.846], [-3.846, -6.8, -3.846], [-7.693, -1.36, -3.846], [-5.77, -8.159, -3.846], [-5.77, -2.72, -3.846], [-9.616, -2.72, -3.846], [-1.923, -2.72, -3.846], [-5.77, 2.72, -3.846], [-5.77, -9.519, -1.923], [-5.77, -4.08, -1.923], [-9.616, -4.08, -1.923], [-1.923, -4.08, -1.923], [-5.77, 1.36, -1.923], [-3.846, -5.44, -1.923], [-3.846, 0.0, -1.923], [-7.693, 0.0, -1.923], [0.0, 0.0, -1.923], [-7.693, -5.44, -1.923], [-3.846, -6.8, 0.0], [-3.846, -1.36, 0.0], [-7.693, -1.36, 0.0], [-7.693, 4.08, 0.0], [-7.693, -6.8, 0.0], [-1.923, -2.72, 0.0], [-5.77, -8.159, 0.0], [-5.77, 2.72, 0.0], [-9.616, -2.72, 0.0], [-5.77, -2.72, 0.0], [-1.923, -4.08, 1.923], [-5.77, -9.519, 1.923], [-5.77, 1.36, 1.923], [-9.616, -4.08, 1.923], [-5.77, -4.08, 1.923], [0.0, 0.0, 1.923], [-3.846, -5.44, 1.923], [-7.693, -5.44, 1.923], [-7.693, 0.0, 1.923], [-3.846, 0.0, 1.923], [-7.693, 4.08, 3.846], [-3.846, -6.8, 3.846], [-7.693, -6.8, 3.846], [-7.693, -1.36, 3.846], [-3.846, -1.36, 3.846], [-9.616, -2.72, 3.846], [-1.923, -2.72, 3.846], [-5.77, -2.72, 3.846], [-5.77, 2.72, 3.846], [-5.77, -8.159, 3.846], [-9.636, -4.103, 5.762], [-1.921, -4.088, 5.755], [-5.791, -4.08, 5.764], [-5.745, 1.358, 5.762], [-5.77, -9.503, 5.792], [-7.687, 0.014, 5.746], [-0.007, -0.02, 5.792], [-3.826, -0.001, 5.771], [-7.703, -5.47, 5.835], [-3.87, -5.414, 5.74], [-7.737, -1.422, 7.593], [-9.712, -2.676, 7.62], [-5.764, -2.683, 7.652], [-3.795, -1.378, 7.682], [-1.886, -2.739, 7.674], [-3.915, -6.751, 7.653], [-5.739, 2.671, 7.715], [-7.653, 4.04, 7.722], [-5.779, -8.169, 7.754], [-7.704, -6.778, 7.853], [-5.746, 1.081, 9.468], [-7.736, -0.175, 9.539], [-3.912, -5.326, 9.527], [-1.885, -4.131, 9.567], [-9.745, -3.919, 9.583], [-3.708, -0.122, 9.67], [-5.648, -9.586, 9.653], [-5.794, -3.892, 9.65], [-7.783, -5.177, 9.675], [-7.606, 5.327, 9.694], [-5.958, 2.152, 11.45], [-4.1, -6.315, 11.599], [-5.487, -8.282, 11.614], [-7.742, -1.192, 11.665], [-1.947, -3.198, 11.698], [-3.585, -1.375, 11.704], [-9.732, -2.849, 11.72], [-5.721, -2.681, 11.714], [-7.416, 4.029, 11.739], [-8.387, -5.286, 11.965], [-7.729, -7.743, 11.994], [-4.266, -3.995, 13.59], [-7.734, -3.023, 13.6], [-10.387, -5.052, 13.638], [-8.529, 0.374, 13.661], [-5.194, -0.764, 13.676], [-1.599, -1.749, 13.679], [-3.608, -7.419, 13.718], [-2.475, 1.503, 13.768], [-5.782, 2.63, 13.833], [-7.051, -6.213, 13.88], [-2.861, -5.441, 14.932], [-0.927, 0.084, 14.965], [-3.668, -2.138, 14.96], [-7.15, -1.092, 15.007], [-7.889, 2.229, 14.987], [-6.27, -4.308, 15.016], [-4.462, 1.076, 15.047], [-9.753, -3.246, 15.06], [-5.578, -7.607, 15.123], [-9.049, -6.441, 15.16], [-9.138, -1.355, 16.411], [-2.227, -3.545, 16.394], [-2.958, -0.318, 16.414], [-5.647, -2.449, 16.421], [-4.85, -5.73, 16.424], [-6.479, 0.798, 16.413], [-7.261, 4.066, 16.446], [-4.131, -9.012, 16.451], [-8.32, -4.61, 16.464], [-7.608, -7.95, 16.486], [-6.905, -6.065, 17.993], [-3.455, -7.144, 17.987], [-7.677, -2.774, 17.991], [-2.309, 1.533, 17.987], [-10.384, -4.976, 17.993], [-5.009, -0.614, 17.974], [-1.554, -1.721, 17.97], [-5.802, 2.628, 17.98], [-4.224, -3.878, 17.973], [-8.484, 0.479, 17.973], [-8.357, -4.642, 19.557], [-4.9, -5.731, 19.558], [-9.129, -1.378, 19.553], [-7.598, -7.907, 19.562], [-4.125, -9.0, 19.561], [-6.452, 0.79, 19.563], [-2.989, -0.301, 19.562], [-7.213, 4.057, 19.562], [-5.67, -2.461, 19.553], [-2.214, -3.558, 19.561], [-9.036, -6.491, 20.924], [-5.573, -7.581, 20.925], [-9.804, -3.23, 20.926], [-4.419, 1.122, 20.923], [-0.96, 0.035, 20.923], [-7.11, -1.056, 20.932], [-3.647, -2.142, 20.933], [-7.88, 2.211, 20.933], [-6.342, -4.316, 20.929], [-2.879, -5.405, 20.931], [-7.017, -6.168, 22.302], [-3.552, -7.255, 22.297], [-7.789, -2.905, 22.298], [-2.393, 1.451, 22.295], [-10.476, -5.085, 22.303], [-5.086, -0.724, 22.293], [-1.617, -1.806, 22.294], [-5.847, 2.542, 22.293], [-4.327, -3.987, 22.294], [-8.547, 0.36, 22.293], [-8.467, -4.772, 23.864], [-4.997, -5.841, 23.868], [-9.24, -1.481, 23.863], [-7.66, -8.025, 23.882], [-4.228, -9.108, 23.882], [-6.497, 0.704, 23.875], [-3.052, -0.386, 23.885], [-7.289, 3.947, 23.881], [-5.762, -2.57, 23.862], [-2.297, -3.639, 23.869]]}}, {"contact_face": "(0001)", "contact_strains_percent": [5.8, -6.7], "area_angstrom2": 83.7, "formula": "P40Si104Ti50", "electron_barrier_eV": 0.39, "hole_barrier_eV": 0.73, "interface_energy_J_per_m2": 1.29, "k_mesh": [4, 2, 1], "largest_force_eV_per_angstrom": 0.062, "relaxation_settled": true, "thickest_mixed_layer_angstrom": 0.4, "contact_atoms": 90, "contact_atoms_over_3.6_angstrom_from_the_semiconductors": 62, "structure_from_the_learned_potential": {"lattice_angstrom": [[3.846, 5.44, 0.0], [-11.539, 5.44, 0.0], [-1.146, 0.482, 41.648]], "species": ["Ti", "Ti", "Ti", "Ti", "Ti", "Ti", "Ti", "Ti", "P", "P", "P", "P", "P", "P", "P", "P", "Ti", "Ti", "Ti", "Ti", "Ti", "Ti", "Ti", "Ti", "Si", "Si", "Si", "Si", "Si", "Si", "Si", "Si", "Ti", "Si", "Si", "Si", "Si", "Si", "Si", "Si", "Si", "Si", "Si", "Si", "Si", "Si", "Si", "Si", "Si", "Si", "Si", "Si", "Si", "Si", "Si", "Si", "Si", "Si", "Si", "Si", "Si", "Si", "Si", "Si", "Si", "Si", "Si", "Si", "Si", "Si", "Si", "Si", "Si", "Si", "Si", "Si", "Si", "Si", "Si", "Si", "Si", "Si", "Si", "Si", "Si", "Si", "Si", "Si", "Si", "Si", "Si", "Si", "Si", "Si", "Si", "Si", "Si", "Si", "Si", "Si", "Si", "Si", "Si", "Si", "Si", "Si", "Si", "Si", "Si", "Si", "Si", "Si", "Si", "Si", "Si", "Si", "Si", "Si", "Si", "Si", "Si", "Ti", "Si", "Si", "Si", "Si", "Si", "Si", "Si", "Si", "Ti", "Ti", "Ti", "Ti", "Ti", "Ti", "Ti", "Ti", "P", "P", "P", "P", "P", "P", "P", "P", "Ti", "Ti", "Ti", "Ti", "Ti", "Ti", "Ti", "Ti", "P", "P", "P", "P", "P", "P", "P", "P", "Ti", "Ti", "Ti", "Ti", "Ti", "Ti", "Ti", "Ti", "P", "P", "P", "P", "P", "P", "P", "P", "Ti", "Ti", "Ti", "Ti", "Ti", "Ti", "Ti", "Ti", "P", "P", "P", "P", "P", "P", "P", "P"], "cartesian_positions_angstrom": [[-7.0, 6.526, -16.359], [1.139, 1.813, -16.347], [3.04, 4.567, -16.339], [-5.083, 9.266, -16.336], [-5.576, 3.122, -16.285], [-2.215, 2.465, -16.283], [-0.299, 5.201, -16.282], [-3.628, 5.852, -16.281], [-8.527, 7.927, -15.03], [-10.492, 5.22, -14.998], [-5.191, 7.216, -14.969], [-7.123, 4.549, -14.936], [-0.358, 3.131, -14.905], [-3.778, 3.845, -14.882], [1.492, 5.898, -14.851], [-1.832, 6.523, -14.818], [-6.706, 8.621, -13.683], [-8.716, 5.978, -13.659], [-3.394, 7.977, -13.619], [1.556, 3.807, -13.617], [-1.89, 4.417, -13.556], [-0.462, 1.072, -13.573], [-3.874, 1.899, -13.498], [-5.352, 5.265, -13.478], [-5.183, 7.498, -11.87], [-8.022, 9.877, -11.848], [1.294, 2.004, -11.812], [-7.57, 4.472, -11.792], [-1.861, 2.561, -11.64], [-0.042, 4.18, -11.628], [-5.634, 2.889, -11.613], [-3.692, 4.242, -11.599], [-7.627, 7.18, -11.505], [3.762, 5.35, -9.676], [-1.893, 6.914, -9.662], [-0.01, 5.474, -9.649], [-5.689, 6.799, -9.632], [-9.69, 6.717, -9.622], [-1.931, 1.382, -9.602], [-7.676, 5.375, -9.612], [-3.753, 5.452, -9.586], [1.88, 2.703, -7.725], [-0.008, 4.111, -7.712], [-5.762, 8.17, -7.715], [-7.721, 9.475, -7.726], [-5.724, 2.75, -7.689], [-1.91, 2.733, -7.677], [-3.805, 4.111, -7.658], [-7.669, 4.073, -7.663], [-5.764, 6.814, -5.779], [-1.905, 6.813, -5.772], [-9.636, 6.799, -5.784], [-1.912, 1.357, -5.768], [-7.696, 5.465, -5.764], [-3.835, 5.466, -5.749], [-11.547, 5.415, -5.793], [0.009, 5.445, -5.77], [-7.693, 4.08, -3.846], [-3.846, 4.08, -3.846], [-7.693, 9.519, -3.846], [0.0, 4.08, -3.846], [-5.77, 8.159, -3.846], [-5.77, 2.72, -3.846], [-9.616, 8.159, -3.846], [-1.923, 2.72, -3.846], [-5.77, 6.8, -1.923], [-1.923, 6.8, -1.923], [-9.616, 6.8, -1.923], [-1.923, 1.36, -1.923], [-7.693, 5.44, -1.923], [-3.846, 5.44, -1.923], [-11.539, 5.44, -1.923], [0.0, 5.44, -1.923], [-7.693, 4.08, 0.0], [-3.846, 4.08, 0.0], [-7.693, 9.519, 0.0], [0.0, 4.08, 0.0], [-5.77, 8.159, 0.0], [-5.77, 2.72, 0.0], [-9.616, 8.159, 0.0], [-1.923, 2.72, 0.0], [-5.77, 6.8, 1.923], [-1.923, 6.8, 1.923], [-9.616, 6.8, 1.923], [-1.923, 1.36, 1.923], [-7.693, 5.44, 1.923], [-3.846, 5.44, 1.923], [-11.539, 5.44, 1.923], [0.0, 5.44, 1.923], [-7.693, 4.08, 3.846], [-3.846, 4.08, 3.846], [-7.693, 9.519, 3.846], [0.0, 4.08, 3.846], [-5.77, 8.159, 3.846], [-5.77, 2.72, 3.846], [-9.616, 8.159, 3.846], [-1.923, 2.72, 3.846], [-5.767, 6.775, 5.765], [-1.916, 6.826, 5.793], [-9.629, 6.776, 5.75], [-1.933, 1.359, 5.771], [-7.7, 5.428, 5.779], [-3.826, 5.443, 5.782], [-11.558, 5.429, 5.77], [-0.01, 5.444, 5.768], [-5.794, 8.168, 7.663], [-0.012, 4.068, 7.674], [1.883, 2.691, 7.658], [-7.738, 9.492, 7.684], [-5.742, 2.765, 7.726], [-7.702, 4.07, 7.714], [-3.805, 4.098, 7.721], [-1.915, 2.691, 7.714], [-9.709, 6.788, 9.585], [-5.788, 6.86, 9.607], [0.008, 5.417, 9.599], [-3.772, 5.522, 9.617], [-7.776, 5.437, 9.634], [-1.912, 1.324, 9.649], [-7.722, 10.766, 9.656], [-1.835, 6.888, 9.673], [-5.83, 5.067, 11.502], [1.775, 2.561, 11.596], [-7.82, 9.347, 11.606], [-1.872, 2.62, 11.626], [-0.054, 4.24, 11.636], [-5.901, 7.762, 11.791], [-3.208, 4.791, 11.804], [-1.579, 7.812, 11.839], [-8.271, 4.745, 11.875], [-8.103, 6.98, 13.472], [1.962, 4.903, 13.491], [-1.449, 5.727, 13.566], [-0.024, 2.384, 13.552], [-6.212, 9.704, 13.61], [-3.47, 2.993, 13.615], [-4.729, 6.26, 13.652], [-6.744, 3.617, 13.677], [-0.082, 0.279, 14.813], [0.439, 6.344, 14.847], [1.864, 2.958, 14.877], [-1.556, 3.671, 14.903], [-6.33, 7.694, 14.928], [-8.261, 5.025, 14.961], [-2.96, 7.021, 14.994], [-4.926, 4.314, 15.026], [-9.822, 6.39, 16.273], [-1.613, 1.602, 16.275], [0.304, 4.338, 16.276], [-7.875, 9.12, 16.279], [-4.522, 8.416, 16.328], [-1.105, 7.674, 16.334], [-3.051, 4.988, 16.343], [-6.452, 5.717, 16.352], [-6.076, 9.792, 17.872], [-8.007, 7.081, 17.869], [0.187, 2.304, 17.862], [-3.154, 2.956, 17.887], [-6.539, 3.648, 17.889], [2.116, 5.02, 17.855], [-1.228, 5.676, 17.885], [-4.616, 6.382, 17.897], [-4.518, 8.414, 19.458], [-6.445, 5.694, 19.455], [-9.81, 6.378, 19.455], [-1.62, 1.602, 19.458], [-1.139, 7.72, 19.458], [-7.886, 9.096, 19.455], [0.306, 4.321, 19.457], [-3.063, 5.002, 19.459], [-8.263, 5.001, 20.824], [-6.339, 7.72, 20.822], [1.837, 2.961, 20.832], [-1.531, 3.641, 20.822], [-4.9, 4.321, 20.813], [-0.087, 0.241, 20.829], [0.392, 6.361, 20.823], [-2.976, 7.041, 20.817], [-6.238, 9.747, 22.185], [-8.157, 7.027, 22.188], [0.001, 2.28, 22.184], [-3.367, 2.96, 22.186], [-6.714, 3.625, 22.189], [1.924, 5.001, 22.185], [-1.441, 5.679, 22.186], [-4.791, 6.343, 22.188], [-4.678, 8.368, 23.773], [-6.593, 5.64, 23.776], [-9.984, 6.34, 23.749], [-1.832, 1.604, 23.761], [-1.329, 7.701, 23.79], [-8.062, 9.073, 23.757], [0.094, 4.325, 23.759], [-3.247, 4.976, 23.783]]}, "structure_relaxed_in_r2scan": {"lattice_angstrom": [[3.846, 5.44, 0.0], [-11.539, 5.44, 0.0], [-1.149, 0.485, 41.64]], "species": ["Ti", "Ti", "Ti", "Ti", "Ti", "Ti", "Ti", "Ti", "P", "P", "P", "P", "P", "P", "P", "P", "Ti", "Ti", "Ti", "Ti", "Ti", "Ti", "Ti", "Ti", "Si", "Si", "Si", "Si", "Si", "Si", "Si", "Si", "Ti", "Si", "Si", "Si", "Si", "Si", "Si", "Si", "Si", "Si", "Si", "Si", "Si", "Si", "Si", "Si", "Si", "Si", "Si", "Si", "Si", "Si", "Si", "Si", "Si", "Si", "Si", "Si", "Si", "Si", "Si", "Si", "Si", "Si", "Si", "Si", "Si", "Si", "Si", "Si", "Si", "Si", "Si", "Si", "Si", "Si", "Si", "Si", "Si", "Si", "Si", "Si", "Si", "Si", "Si", "Si", "Si", "Si", "Si", "Si", "Si", "Si", "Si", "Si", "Si", "Si", "Si", "Si", "Si", "Si", "Si", "Si", "Si", "Si", "Si", "Si", "Si", "Si", "Si", "Si", "Si", "Si", "Si", "Si", "Si", "Si", "Si", "Si", "Si", "Ti", "Si", "Si", "Si", "Si", "Si", "Si", "Si", "Si", "Ti", "Ti", "Ti", "Ti", "Ti", "Ti", "Ti", "Ti", "P", "P", "P", "P", "P", "P", "P", "P", "Ti", "Ti", "Ti", "Ti", "Ti", "Ti", "Ti", "Ti", "P", "P", "P", "P", "P", "P", "P", "P", "Ti", "Ti", "Ti", "Ti", "Ti", "Ti", "Ti", "Ti", "P", "P", "P", "P", "P", "P", "P", "P", "Ti", "Ti", "Ti", "Ti", "Ti", "Ti", "Ti", "Ti", "P", "P", "P", "P", "P", "P", "P", "P"], "cartesian_positions_angstrom": [[-7.001, 6.548, -16.372], [1.149, 1.812, -16.347], [3.06, 4.552, -16.354], [-5.082, 9.269, -16.347], [-5.569, 3.108, -16.296], [-2.211, 2.478, -16.294], [-0.295, 5.213, -16.302], [-3.63, 5.84, -16.289], [-8.518, 7.939, -15.024], [-10.47, 5.221, -14.997], [-5.185, 7.211, -14.967], [-7.115, 4.545, -14.951], [-0.349, 3.147, -14.902], [-3.77, 3.827, -14.873], [1.499, 5.905, -14.854], [-1.834, 6.51, -14.806], [-6.688, 8.611, -13.684], [-8.686, 5.995, -13.658], [-3.396, 7.977, -13.607], [1.576, 3.826, -13.608], [-1.889, 4.418, -13.545], [-0.456, 1.082, -13.572], [-3.898, 1.895, -13.49], [-5.374, 5.25, -13.485], [-5.182, 7.443, -11.864], [-8.038, 9.906, -11.868], [1.257, 2.004, -11.794], [-7.58, 4.494, -11.814], [-1.808, 2.537, -11.65], [-0.04, 4.192, -11.617], [-5.651, 2.887, -11.606], [-3.704, 4.225, -11.613], [-7.644, 7.213, -11.49], [3.755, 5.333, -9.67], [-1.904, 6.925, -9.647], [-0.012, 5.49, -9.646], [-5.684, 6.762, -9.631], [-9.706, 6.702, -9.607], [-1.926, 1.388, -9.593], [-7.684, 5.365, -9.604], [-3.742, 5.43, -9.59], [1.876, 2.695, -7.721], [-0.013, 4.113, -7.716], [-5.764, 8.154, -7.719], [-7.725, 9.463, -7.722], [-5.73, 2.748, -7.677], [-1.909, 2.724, -7.668], [-3.802, 4.1, -7.659], [-7.679, 4.064, -7.652], [-5.761, 6.81, -5.777], [-1.908, 6.812, -5.766], [-9.641, 6.794, -5.78], [-1.911, 1.352, -5.762], [-7.698, 5.462, -5.763], [-3.834, 5.458, -5.753], [-11.55, 5.405, -5.792], [0.006, 5.44, -5.771], [-7.693, 4.08, -3.846], [-3.846, 4.08, -3.846], [-7.693, 9.519, -3.846], [0.0, 4.08, -3.846], [-5.77, 8.159, -3.846], [-5.77, 2.72, -3.846], [-9.616, 8.159, -3.846], [-1.923, 2.72, -3.846], [-5.77, 6.8, -1.923], [-1.923, 6.8, -1.923], [-9.616, 6.8, -1.923], [-1.923, 1.36, -1.923], [-7.693, 5.44, -1.923], [-3.846, 5.44, -1.923], [-11.539, 5.44, -1.923], [0.0, 5.44, -1.923], [-7.693, 4.08, 0.0], [-3.846, 4.08, 0.0], [-7.693, 9.519, 0.0], [0.0, 4.08, 0.0], [-5.77, 8.159, 0.0], [-5.77, 2.72, 0.0], [-9.616, 8.159, 0.0], [-1.923, 2.72, 0.0], [-5.77, 6.8, 1.923], [-1.923, 6.8, 1.923], [-9.616, 6.8, 1.923], [-1.923, 1.36, 1.923], [-7.693, 5.44, 1.923], [-3.846, 5.44, 1.923], [-11.539, 5.44, 1.923], [0.0, 5.44, 1.923], [-7.693, 4.08, 3.846], [-3.846, 4.08, 3.846], [-7.693, 9.519, 3.846], [0.0, 4.08, 3.846], [-5.77, 8.159, 3.846], [-5.77, 2.72, 3.846], [-9.616, 8.159, 3.846], [-1.923, 2.72, 3.846], [-5.764, 6.778, 5.763], [-1.912, 6.835, 5.792], [-9.627, 6.783, 5.754], [-1.928, 1.36, 5.771], [-7.7, 5.43, 5.776], [-3.82, 5.446, 5.78], [-11.553, 5.428, 5.765], [-0.011, 5.448, 5.762], [-5.781, 8.176, 7.651], [-0.011, 4.076, 7.667], [1.882, 2.7, 7.659], [-7.73, 9.493, 7.677], [-5.735, 2.778, 7.721], [-7.697, 4.086, 7.717], [-3.795, 4.105, 7.72], [-1.907, 2.687, 7.715], [-9.715, 6.81, 9.589], [-5.775, 6.874, 9.602], [0.007, 5.412, 9.592], [-3.751, 5.538, 9.606], [-7.775, 5.477, 9.63], [-1.906, 1.31, 9.644], [-7.707, 10.755, 9.646], [-1.826, 6.907, 9.669], [-5.812, 5.026, 11.488], [1.787, 2.576, 11.612], [-7.804, 9.353, 11.605], [-1.876, 2.607, 11.616], [-0.107, 4.263, 11.649], [-5.878, 7.744, 11.812], [-3.174, 4.796, 11.792], [-1.57, 7.775, 11.866], [-8.274, 4.797, 11.864], [-8.08, 6.99, 13.483], [1.983, 4.905, 13.489], [-1.458, 5.718, 13.57], [-0.027, 2.382, 13.544], [-6.212, 9.702, 13.606], [-3.491, 2.973, 13.607], [-4.769, 6.244, 13.657], [-6.766, 3.63, 13.682], [-0.081, 0.29, 14.804], [0.433, 6.334, 14.853], [1.856, 2.974, 14.871], [-1.566, 3.653, 14.901], [-6.339, 7.695, 14.95], [-8.269, 5.029, 14.965], [-2.984, 7.018, 14.995], [-4.936, 4.3, 15.023], [-9.823, 6.4, 16.287], [-1.62, 1.587, 16.301], [0.296, 4.322, 16.292], [-7.884, 9.131, 16.294], [-4.524, 8.409, 16.345], [-1.128, 7.688, 16.353], [-3.064, 4.988, 16.346], [-6.453, 5.691, 16.371], [-6.075, 9.801, 17.864], [-7.999, 7.086, 17.86], [0.189, 2.296, 17.855], [-3.159, 2.957, 17.879], [-6.538, 3.649, 17.89], [2.117, 5.017, 17.849], [-1.237, 5.678, 17.88], [-4.609, 6.376, 17.896], [-4.52, 8.412, 19.46], [-6.443, 5.693, 19.455], [-9.803, 6.378, 19.445], [-1.628, 1.609, 19.449], [-1.151, 7.727, 19.459], [-7.884, 9.093, 19.447], [0.295, 4.327, 19.45], [-3.07, 5.011, 19.465], [-8.265, 5.003, 20.817], [-6.338, 7.721, 20.822], [1.836, 2.964, 20.819], [-1.532, 3.642, 20.819], [-4.9, 4.321, 20.82], [-0.088, 0.244, 20.813], [0.391, 6.362, 20.819], [-2.976, 7.041, 20.826], [-6.237, 9.752, 22.178], [-8.16, 7.031, 22.183], [0.006, 2.274, 22.173], [-3.359, 2.957, 22.188], [-6.719, 3.632, 22.191], [1.933, 4.998, 22.18], [-1.436, 5.676, 22.19], [-4.8, 6.347, 22.194], [-4.682, 8.364, 23.774], [-6.604, 5.638, 23.779], [-9.993, 6.348, 23.742], [-1.827, 1.607, 23.759], [-1.334, 7.708, 23.79], [-8.065, 9.075, 23.748], [0.095, 4.328, 23.76], [-3.252, 4.989, 23.783]]}}], "notes_on_the_results": {"notes": ["the search could add or remove atoms at the chemical potentials given, as if from a reservoir, and the interface energy includes what that gained; had the two crystals been their only source, with pure elements left over, the same cells would give 2.56 J/m², or less if those elements reacted in turn"]}, "run_times": ["structure search with the learned potential PET-MAD, 3 runs (194 to 283 atoms): 915 to 1,505 s each on 16 vCPUs (AMD EPYC, Intel Xeon).", "r²SCAN relaxation in our DFT code (283 atoms): 510 s on 60 vCPUs (Intel Xeon).", "r²SCAN single point in our DFT code (283 atoms): 881 s on 60 vCPUs (AMD EPYC).", "r²SCAN relaxation in our DFT code, 2 runs (194 to 242 atoms): 228 to 318 s each on 16 vCPUs (AMD EPYC, Intel Xeon).", "r²SCAN single point in our DFT code, 2 runs (194 to 242 atoms): 97 to 159 s each on 16 vCPUs (AMD EPYC)."]}